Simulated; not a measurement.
{"material": "amorphous Si₃₂Al₂₈B₂₀Zn₂₀ oxide", "nominal_atomic_percent": {"Al": 10.94, "B": 7.81, "O": 60.94, "Si": 12.5, "Zn": 7.81}, "how_its_cells_were_made": "The learned potential PET-MAD-S 1.6 cooled 6 melts of about 100 atoms (starting temperature 4000 to 4400 K) at 110 to 120 K/ps, with its pressure corrected to DFT's, to 45% of their starting temperature, and then to 300 K in a few ps. VASP, in r²SCAN+rVV10 without spin, then relaxed each glass's atoms and volume at 0 K. Springs kept the hot anions from pairing. So fast a quench leaves more disorder than a real glass has, and the composition may really crystallise or unmix.", "cell": "Number 3 of 6. One cell's values scatter about the glass's.", "atoms_in_the_cell": {"Al": 11, "B": 7, "O": 61, "Si": 13, "Zn": 8}, "structure": {"method": "A learned potential's quench, last relaxed in r²SCAN+rVV10 by our DFT code.", "cubic_cell_side_angstrom": 10.822, "positions_angstrom": {"Al": [[5.05, 3.67, 0.91], [3.48, 6.4, 0.81], [4.44, 1.67, 5.66], [4.69, 5.38, 9.24], [2.71, 2.52, 1.31], [9.72, 4.64, 10.4], [8.88, 5.33, 5.46], [3.82, 9.28, 5.69], [1.02, 0.03, 0.76], [7.81, 0.82, 7.78], [8.12, 8.54, 4.57]], "B": [[3.05, 8.99, 0.7], [3.75, 1.95, 9.48], [1.61, 9.88, 6.19], [4.82, 3.29, 7.8], [4.35, 9.16, 2.88], [8.27, 6.96, 0.15], [8.17, 8.23, 7.34]], "O": [[1.64, 7.12, 4.28], [3.97, 8.27, 4.12], [3.73, 0.59, 9.37], [8.76, 0.48, 9.31], [3.95, 3.36, 2.25], [3.2, 9.29, 2.03], [7.15, 5.0, 5.36], [3.57, 6.31, 2.49], [9.79, 6.47, 4.48], [9.7, 9.29, 4.69], [1.38, 3.51, 0.99], [4.61, 9.24, 8.6], [2.99, 5.34, 8.89], [1.22, 7.28, 8.85], [3.71, 7.99, 0.06], [9.32, 3.05, 9.65], [3.12, 2.17, 4.67], [10.53, 9.99, 1.49], [6.65, 0.69, 2.3], [7.92, 7.68, 6.14], [5.49, 6.74, 8.62], [9.79, 4.46, 1.28], [3.71, 2.59, 8.27], [4.31, 0.12, 6.6], [5.09, 8.11, 6.36], [5.04, 3.11, 6.47], [9.4, 5.38, 7.14], [7.11, 8.7, 8.14], [0.81, 5.11, 3.07], [6.63, 3.1, 1.19], [0.21, 1.08, 10.44], [2.12, 0.96, 1.79], [6.98, 9.89, 4.5], [9.38, 8.27, 7.99], [7.92, 2.39, 7.11], [6.97, 7.24, 3.78], [7.19, 6.98, 1.0], [8.72, 1.52, 0.89], [9.13, 8.15, 0.18], [10.66, 7.47, 2.28], [6.17, 0.63, 8.33], [8.3, 8.79, 2.49], [2.28, 10.15, 5.01], [9.53, 3.71, 5.12], [2.45, 9.1, 6.98], [9.96, 1.11, 4.86], [3.93, 5.68, 4.9], [5.51, 8.71, 2.17], [8.21, 2.47, 3.31], [3.87, 2.55, 10.71], [5.94, 1.51, 4.74], [0.41, 10.35, 6.56], [8.59, 5.97, 10.15], [4.73, 5.26, 0.2], [10.81, 2.66, 3.0], [2.08, 9.66, 10.77], [8.62, 10.56, 6.72], [4.58, 10.45, 3.61], [5.57, 4.02, 8.62], [1.87, 6.09, 0.34], [0.27, 5.01, 9.37]], "Si": [[9.51, 1.56, 10.31], [3.2, 6.8, 3.94], [7.54, 1.99, 1.89], [5.6, 8.12, 7.91], [9.85, 10.53, 5.68], [4.74, 10.82, 8.22], [1.64, 5.87, 9.59], [9.74, 8.65, 1.7], [0.28, 3.96, 2.05], [9.64, 2.49, 4.1], [6.88, 7.9, 2.31], [0.27, 6.55, 3.56], [6.15, 0.2, 3.77]], "Zn": [[6.95, 3.13, 5.62], [2.45, 8.73, 8.97], [2.53, 0.63, 3.62], [9.1, 3.66, 7.74], [9.07, 9.42, 9.45], [5.88, 6.43, 5.27], [10.42, 6.65, 8.03], [3.6, 3.95, 4.08]]}}, "density": {"method": "The volume that VASP's r²SCAN+rVV10 gave after the learned potential's quench.", "known_error": "It was 4% from the measured density (root mean square) in 45 oxide glasses and dense films.", "g_per_cm3": 2.93}, "thermal_conductivity": {"method": "Calculated by the harmonic theory of Allen and Feldman, in r²SCAN+rVV10 without spin, by our plane-wave PAW DFT code. That relaxed the cell's atoms again at its volume, to 0.003 eV/Å, and found its force constants by perturbation theory, at 500 eV and Γ. They were interpolated to 4×4×4 wavevectors, with the long-ranged forces of the Born charges. A mode's diffusivity sums its couplings to the others by the heat flux, and we gave that sum's delta function a Gaussian's standard deviation of 1.5 meV, which is four spacings of the lower half of the modes. The modes have Bose–Einstein statistics, and the structure is frozen at every temperature. Anharmonicity, the long free paths of sound waves, any electrons' heat and a film's interfaces are left out.", "known_error": "It usually reads low, and it failed its check on films. For about 55 bulk oxide glasses at room temperature, it gave a median 0.8 of the measured value, and 0.65 to 1.1 for eight in ten. About a quarter of those were measured as diffusivities, which we multiplied by our own heat capacities. For 19 oxide and nitride films the median was 0.8 too, but that range was 0.5 to 1.6, and it predicted the changes between one laboratory's films no better than assuming none. In–Zn and In–Ga–Zn oxides read 0.45 to 0.75, and no oxide of Hf or Zr could be checked. Other temperatures are nearly unchecked, and the cold values can be much lower still, as Si₃N₄'s was at 100 K.", "at_300_k_w_per_m_k": 0.824, "along_x_y_and_z_at_300_k_w_per_m_k": [0.819, 0.885, 0.767], "by_temperature_w_per_m_k": {"100 K": 0.421, "150 K": 0.577, "200 K": 0.686, "250 K": 0.765, "300 K": 0.824, "400 K": 0.902, "500 K": 0.95, "600 K": 0.981}}, "dielectric_response": {"method": "Perturbation theory in r²SCAN+rVV10 by our DFT code, on a shifted 2×2×2 mesh, with the ions' part from the harmonic modes at Γ. One soft mode can dominate that part in a cell.", "known_error": "These weren't themselves checked against measurements. In 356 oxide cells both constants were a median 2% above those of a method in VASP, whose static constant erred by about 25% against measured oxides. That one was 1.6 to 1.8 times too high for five of nine films with much La or Zr, and only 0.4 to 0.6 of the four highest measured constants, those of Nb₂O₅, SrTa₂O₆, LaLuO₃ and a bismuth borate.", "electronic_dielectric_constant": 2.54, "static_dielectric_constant": 6.31, "mean_born_charges_e": {"Al": 2.72, "B": 2.2, "O": -1.69, "Si": 3.18, "Zn": 2.07}}, "run_times": ["r²SCAN+rVV10 relaxation, perturbation theory with a field and Allen–Feldman sums in our DFT code (100 atoms): 332 s on 16 vCPUs (AMD EPYC)."]}